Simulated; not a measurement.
{"formula": "C10H10BrNS", "space_group": "P-1", "property": "spin–orbit splittings at the band edges", "method": {"name": "r²SCAN with spin–orbit coupling", "program": "dft", "known_error": "In our tests on 11 semiconductors with no atom heavier than tellurium, r²SCAN's split-off energies were typically 5% under the measured ones (in Carrier and Wei, arXiv:cond-mat/0403409), while its gaps are usually too narrow, and its spin splittings have had only one test against measurement (Sakano et al., arXiv:1205.3005)."}, "notes": ["The bands, and so the gap, were made self-consistent with spin–orbit coupling, with no atom moved.", "The crystal has an inversion, which with time reversal keeps every level twofold, so no band's spins are split.", "Coordinates of k are in the reciprocal axes of the conventional cell.", "The remaining notes are on the crystal's structure and ground state.", "In a crystal of molecules, the gap in r²SCAN+rVV10 was typically 35 to 45% narrower than by G₀W₀ in our tests."], "structure": {"cell": {"a": 7.431, "b": 8.076, "c": 8.91, "alpha": 100.92, "beta": 91.31, "gamma": 109.81}, "sites": [["C", "2i", 0.0109, 0.1958, 0.391], ["C", "2i", 0.0632, 0.2667, 0.546], ["C", "2i", 0.0895, 0.295, 0.2803], ["C", "2i", 0.1981, 0.4402, 0.587], ["C", "2i", 0.2103, 0.1617, 0.9055], ["C", "2i", 0.2109, 0.461, 0.8715], ["C", "2i", 0.2225, 0.4682, 0.3215], ["C", "2i", 0.2773, 0.5408, 0.4774], ["C", "2i", 0.3048, 0.3268, 0.8854], ["C", "2i", 0.3914, 0.7013, 0.7407], ["H", "2i", -0.0034, 0.1932, 0.632], ["H", "2i", 0.0437, 0.2358, 0.1599], ["H", "2i", 0.0541, 0.3979, 0.8595], ["H", "2i", 0.055, 0.114, 0.9078], ["H", "2i", 0.0953, 0.938, 0.6453], ["H", "2i", 0.2535, 0.576, 0.9693], ["H", "2i", 0.2865, 0.0717, 0.92], ["H", "2i", 0.2778, 0.549, 0.2374], ["H", "2i", 0.4594, 0.3705, 0.8793], ["H", "2i", 0.4572, 0.7958, 0.8472], ["N", "2i", 0.2674, 0.5379, 0.7351], ["S", "2i", 0.4346, 0.7541, 0.5669], ["Br", "2i", 0.3059, 0.87, 0.1707]], "relaxed_in": "r²SCAN+rVV10", "starting_structure": "a measured one from the Crystallography Open Database"}, "values": {"r²SCAN_gap_without_the_coupling_eV": 2.63, "r²SCAN_gap_with_the_coupling_eV": 2.52, "valence_top_at": "near k = (0.18, 0.2, 0.4)", "conduction_bottom_at": "near k = (−0.08, 0.42, 0.25)", "valence_spin_splitting_meV": 0, "valence_spin_splitting_coefficient_α_eV_Å": 0, "conduction_spin_splitting_meV": 0, "conduction_spin_splitting_coefficient_α_eV_Å": 0}, "ground_state": {"method": "r²SCAN+rVV10", "program": "dft", "energy_above_hull_meV_per_atom": 219, "magnetic_order": "none"}, "notes_on_the_results": {"notes": ["Without the coupling, neither edge is a threefold level that lies clear of the other bands, so no split-off energy is given."]}, "run_times": {"this_property": ["r²SCAN single point, 2 runs (46 atoms): 8 s (3×3×3 k-mesh) and 17 s (96 k-points) on 16 vCPUs (AMD EPYC).", "r²SCAN single point with band energies, 2 runs (46 atoms, 3×3×3 k-mesh): 11 s (bands at 40 k-points) and 17 s (bands at 107 k-points) on 16 vCPUs (AMD EPYC).", "r²SCAN+SOC single point with band energies (46 atoms, 3×3×3 k-mesh, with a search for the band edges over many further k-points): 21 s on 16 vCPUs (AMD EPYC).", "Together these used 20 vCPU-minutes."]}}